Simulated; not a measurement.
{"series": "cyclo[CH(SiCl2)CHCHCHCH]*, on the clean faces of conductors", "what_changes": "the face", "about": "These values are gathered from the members' own records, and the series may have further members that aren't given here. A pair of members is compared in the methods that have both. The methods disagree on it if two put it in opposite orders, each by more than any stated margin, and it's otherwise too close to tell if one is within that margin. Signs are counted likewise. A percentage is null where the mean size is within the margin. Agreement between methods doesn't show that they're right.", "quantities": [{"quantity": "the energy of 2 HCl(g) + SiH4(g) + 5 CH4(g) → cyclo[CH(SiCl2)CHCHCHCH]* + 10.5 H2(g), in eV", "methods_and_checks": ["Plane-wave PAW DFT. rev-vdW-DF2 made the structures and vibrations, from starts that learned potentials proposed, and r²SCAN+rVV10, optB88-vdW and RPBE are single points on those structures. optB88-vdW is close kin to rev-vdW-DF2, so their agreement shows little, and RPBE has no dispersion, so it binds large fragments too weakly. A star marks what is adsorbed. Each fragment is alone in its cell on a clean face, where a film that grows is crowded and rough. Energies are electronic, with no zero-point energy unless they say so. Against 9 binding energies of H, O and small molecules on Ru, Rh and Ir, derived from measurements, the mean absolute error was 0.33 eV (29% of the mean size) in rev-vdW-DF2, 0.49 (43%) in r²SCAN+rVV10, 0.33 (29%) in optB88-vdW and 0.29 (25%) in RPBE. In rev-vdW-DF2, all of them were too strong. RPBE's error is mostly that of NH₃ and two alkanes, which it binds too weakly or not at all. In rev-vdW-DF2, 7 differences between them of over 0.2 eV (0.61 on average) were 25% off, and 100% had the right sign. So rev-vdW-DF2 missed our pass mark (0.2 eV and 25%, with differences under 50% off and 85% right in sign). Trends between faces are barely tested. No measured case had a halogen, a precursor or a large ligand, or was on Mo or a compound."], "members": [{"member": "C49-TiSi₂(021)", "rev-vdW-DF2": 2.9, "r²SCAN+rVV10": 3.56, "optB88-vdW": 2.88, "RPBE": 5.29}, {"member": "C54-TiSi₂(111)", "rev-vdW-DF2": 3.22, "r²SCAN+rVV10": 4.01, "optB88-vdW": 3.09, "RPBE": 5.5}, {"member": "C54-TiSi₂(131)", "note": "In DFT 1 of its 4 starts didn't stay whole, and the lowest of those became cyclo[CH(SiCl)CHCHCHCH]* + Cl*, so this minimum may be a high and short-lived one, whose energy is no guide to how strongly the face binds it.", "rev-vdW-DF2": 1.46, "r²SCAN+rVV10": 2.15, "optB88-vdW": 1.47, "RPBE": 4.24}, {"member": "CoSi(100)", "rev-vdW-DF2": 1.89, "r²SCAN+rVV10": 2.39, "optB88-vdW": 1.87, "RPBE": 4.5}, {"member": "CsCl-type RuSi(110)", "rev-vdW-DF2": 1.99, "r²SCAN+rVV10": 2.58, "optB88-vdW": 2.09, "RPBE": 4.83}, {"member": "HfSi(210)", "rev-vdW-DF2": 1.97, "r²SCAN+rVV10": 2.71, "optB88-vdW": 1.84, "RPBE": 4.5}, {"member": "IrSi(011)", "rev-vdW-DF2": 1.27, "r²SCAN+rVV10": 1.51, "optB88-vdW": 1.39, "RPBE": 4.14}, {"member": "MnP-type RhSi(011)", "rev-vdW-DF2": 1.44, "r²SCAN+rVV10": 1.86, "optB88-vdW": 1.45, "RPBE": 4.27}, {"member": "Mo₃Si(110)", "rev-vdW-DF2": 2.13, "r²SCAN+rVV10": 2.82, "optB88-vdW": 2.14, "RPBE": 4.74}, {"member": "Mo₅Si₃(110)", "rev-vdW-DF2": 2.09, "r²SCAN+rVV10": 2.73, "optB88-vdW": 2.04, "RPBE": 4.62}, {"member": "NbSi₂(10-12)", "rev-vdW-DF2": 2.55, "r²SCAN+rVV10": 3.21, "optB88-vdW": 2.59, "RPBE": 5.32}, {"member": "NiSi(010)", "rev-vdW-DF2": 1.49, "r²SCAN+rVV10": 1.82, "optB88-vdW": 1.51, "RPBE": 4.19}, {"member": "NiSi(111)", "rev-vdW-DF2": 1.89, "r²SCAN+rVV10": 2.28, "optB88-vdW": 1.98, "RPBE": 4.56}, {"member": "NiSi₂(111)", "rev-vdW-DF2": 2.54, "r²SCAN+rVV10": 3.02, "optB88-vdW": 2.39, "RPBE": 4.88}, {"member": "PtSi(011)", "rev-vdW-DF2": 1.83, "r²SCAN+rVV10": 2.19, "optB88-vdW": 1.75, "RPBE": 4.39}, {"member": "ScSi(010)", "rev-vdW-DF2": 1.77, "r²SCAN+rVV10": 2.46, "optB88-vdW": 1.54, "RPBE": 4.03}, {"member": "TaSi₂(10-12)", "rev-vdW-DF2": 2.48, "r²SCAN+rVV10": 3.1, "optB88-vdW": 2.51, "RPBE": 5.2}, {"member": "TiSi(210)", "rev-vdW-DF2": 2.24, "r²SCAN+rVV10": 3.05, "optB88-vdW": 2.13, "RPBE": 4.83}, {"member": "Ti₅Si₃(0001)", "note": "It has no spin in r²SCAN+rVV10, which would make the slab a stronger magnet. Its energy includes rev-vdW-DF2's change with spin less the clean slab's, of -0.06 eV. It had the program's warning on its electronic state: changed order, unconfirmed state. In DFT 3 of its 4 starts didn't stay whole, and the lowest of those became [CH]1[CH][CH]2[Si][CH]2[CH]1* + 2 Cl*, so this minimum may be a high and short-lived one, whose energy is no guide to how strongly the face binds it.", "rev-vdW-DF2": 1.12, "r²SCAN+rVV10": 1.82, "optB88-vdW": 1.3, "RPBE": 4.15}, {"member": "ZrSi₂(021)", "rev-vdW-DF2": 2.85, "r²SCAN+rVV10": 3.41, "optB88-vdW": 2.81, "RPBE": 5.34}, {"member": "hexagonal MoSi₂(10-11)", "note": "In DFT 1 of its 3 starts didn't stay whole, and the lowest of those became cyclo[CH(SiCl)CHCHCHCH]* + Cl*, so this minimum may be a high and short-lived one, whose energy is no guide to how strongly the face binds it.", "rev-vdW-DF2": 2.34, "r²SCAN+rVV10": 2.91, "optB88-vdW": 2.33, "RPBE": 4.84}, {"member": "tetragonal MoSi₂(110)", "rev-vdW-DF2": 1.55, "r²SCAN+rVV10": 2.28, "optB88-vdW": 1.62, "RPBE": 4.41}, {"member": "tetragonal MoSi₂(112)", "note": "It moves an atom of the slab by 1.02 Å, so it doesn't simply lie on the face as that was cut.", "rev-vdW-DF2": 1.99, "r²SCAN+rVV10": 2.61, "optB88-vdW": 1.96, "RPBE": 4.62}, {"member": "δ-Ni₂Si(100)", "rev-vdW-DF2": 1.33, "r²SCAN+rVV10": 1.73, "optB88-vdW": 1.38, "RPBE": 3.93}], "agreement": {"margin": 0.05, "all methods but RPBE": {"on_each_member's_sign": {"agree": 24, "disagree": 0}, "on_each_pair's_order": {"agree": 241, "disagree": 13, "too_close_to_tell": 22}}, "all methods": {"on_each_member's_sign": {"agree": 24, "disagree": 0}, "on_each_pair's_order": {"agree": 230, "disagree": 22, "too_close_to_tell": 24}}, "r²SCAN+rVV10 against rev-vdW-DF2": {"on_each_member's_sign": {"agree": 24, "disagree": 0}, "on_each_pair's_order": {"agree": 251, "disagree": 8, "too_close_to_tell": 17}, "mean_difference": 0.578, "mean_absolute_difference_as_percent_of_the_mean_size": 28.7, "mean_absolute_difference_in_changes_between_members_as_percent_of_their_mean_size": 27.9}, "optB88-vdW against rev-vdW-DF2": {"on_each_member's_sign": {"agree": 24, "disagree": 0}, "on_each_pair's_order": {"agree": 255, "disagree": 3, "too_close_to_tell": 18}, "mean_difference": -0.0113, "mean_absolute_difference_as_percent_of_the_mean_size": 3.6, "mean_absolute_difference_in_changes_between_members_as_percent_of_their_mean_size": 17.0}, "RPBE against rev-vdW-DF2": {"on_each_member's_sign": {"agree": 24, "disagree": 0}, "on_each_pair's_order": {"agree": 240, "disagree": 12, "too_close_to_tell": 24}, "mean_difference": 2.62, "mean_absolute_difference_as_percent_of_the_mean_size": 130.3, "mean_absolute_difference_in_changes_between_members_as_percent_of_their_mean_size": 35.4}}}]}